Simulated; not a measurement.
{"formula": "Sr3CaLa2Te6", "space_group": "C2/m", "property": "orbital make-up of the electronic states", "method": {"name": "r²SCAN+rVV10, with Löwdin's projections of the states", "program": "our DFT code", "known_error": "In our tests on 61 crystals, our DFT code and VASP agreed within 0.05 eV on a centre and 1 point on a share nine times in ten, but another choice of orbitals often changes a share by 10 to 60% of itself, and typically moves a centre by 0.1 eV, or by 0.3 for an early metal's d and 0.7 for a metal's p."}, "notes": ["Our DFT code projects the states on free atoms' orbitals, made orthogonal by Löwdin's method, and our own script averages over energy, so counts and shares are approximate.", "A shell's centre is the mean energy of the middle 80% of its filled states, over all its element's atoms, and its marks are the means around their 10% and 90% points. Its count includes its share of the bonds, so a formally empty shell has one too.", "Energies are from the Fermi level, and states are counted down to −12 eV, or −17 for La 5d, Te 5s and Te 5p. A shell may have gaps between its marks, so its centre is a mean and needn't be a level. Weight in a distant band can pull a mark far out, and the centre too.", "Densities of states are of both spins, and are converged to about 5%, except beside narrow peaks and in dips. Those at the Fermi level are averaged over about 0.1 eV, so beside a steep edge they take in its tail.", "The rest of the states lies in shells that aren't named, such as most elements' outer s, or in no orbital, as between the atoms. Most metals' empty p shells aren't projected on, so their neighbours' counts and shares take in part of that weight.", "The empty d shells of Sr and Ca are projected on for the shares, and not for the counts.", "The d shells of Sr, Ca and La are wide enough to take in part of the neighbours' states, so their weight in the filled states and at the Fermi level can be too high.", "The f shell of La is empty in the free atom, so its count is mixed in from other states, and its weight in the filled states and at the Fermi level depends much on the projection.", "These states are calculated without spin–orbit coupling, which would split Te 5p."], "structure": {"cell": {"a": 20.179, "b": 4.593, "c": 9.28, "beta": 103.77}, "sites": [["Sr", "2a", 0, 0, 0], ["Sr", "4i", 0.3333, 0, 0.664], ["Ca", "2c", 0, 0, 0.5], ["La", "4i", 0.332, 0, 0.1617], ["Te", "4i", 0.1638, 0, 0.5873], ["Te", "4i", 0.1667, 0, 0.0845], ["Te", "4i", 0.4982, 0, 0.2585]], "relaxed_in": "r²SCAN+rVV10", "starting_structure": "a calculated one from the Alexandria database"}, "values": {"filled_shells": {"La 5d": {"electrons_per_atom": 2.2, "centre_eV": null, "lower_mark_eV": null, "upper_mark_eV": -0.2}, "La 4f": {"electrons_per_atom": 0.2, "centre_eV": -2.63, "lower_mark_eV": -4.1, "upper_mark_eV": -0.1}, "Te 5s": {"electrons_per_atom": 1.7, "centre_eV": -12.09, "lower_mark_eV": -12.4, "upper_mark_eV": -11.9}, "Te 5p": {"electrons_per_atom": 5.0, "centre_eV": -3.72, "lower_mark_eV": -4.7, "upper_mark_eV": -3.0}}, "states_at_the_fermi_level_per_eV_per_atom": 0.43, "mean_states_per_eV_per_atom_in_ranges_from_the_fermi_level": {"−1.5 to 0 eV": 0.11, "−0.3 to 0 eV": 0.33, "0 to 0.3 eV": 0.43, "0 to 1.5 eV": 1.79}, "shares_at_the_fermi_level_percent": {"La 5d": 56, "Sr 4d": 21, "Te 5p": 7, "La 4f": 7, "Ca 3d": 3, "the rest": 5}, "states_at_the_fermi_level_per_eV_per_atom_of_its_element": {"Sr 4d": 0.37, "Ca 3d": 0.18, "La 5d": 1.45, "La 4f": 0.17, "Te 5s": 0.002, "Te 5p": 0.06}}, "ground_state": {"method": "r²SCAN+rVV10", "program": "our DFT code", "energy_above_hull_meV_per_atom": 37, "magnetic_order": "none"}, "notes_on_the_results": {"notes": ["Part of La 5d lies far down, among the s bands, which pull its lower mark down to −8.9 eV, and can pull its centre too, which comes out at −3.21 eV, so neither is given as a value.", "Within 1.5 eV of the Fermi level the density of states, per eV and atom and averaged over about 0.1 eV, is highest (6.54) at +1.20 eV. It stays above half of that from +1.02 to +1.33 eV. Unaveraged, it is under 0.002, as in a gap or a very light band, from about −2.32 to −0.87 eV."]}, "run_times": {"this_property": ["Our DFT code, r²SCAN+rVV10 single point with density of states, 2 runs (12 atoms, 256 k-points, 1,800-point k-mesh for the density of states): 2.3 to 2.6 min each on 16 vCPUs (AMD EPYC).", "Of these, the runs added for the analysis of the shells (methods run: r²SCAN+rVV10) used 42 vCPU-minutes.", "Of these, the runs added for the analysis of the Fermi level (methods run: r²SCAN+rVV10) used 37 vCPU-minutes.", "A calculation may also rest on runs that weren't added for it."]}}